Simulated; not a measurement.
{"formula": "Nb2Ni3Se8", "space_group": "Pbam", "property": "relaxed structure and formation energy", "method": {"name": "r²SCAN", "program": "dft", "known_error": "On compounds other than oxides and halides in our tests, it missed measured formation enthalpies by 0.06 eV per atom and volumes by 1.6% on average. Its competing phases and elements may have used any of our builds. Put on one zero, their energies agreed within 0.13 meV per atom in nine of ten, but about one magnetic run in fifty ended in another state."}, "notes": ["A learned potential took the relaxation's first steps, and DFT finished it. No distortion of lower symmetry was looked for, except any that an order of spins or orbitals brings, so the crystal may be unstable against one.", "The hull is built from a list of measured and predicted phases of these elements, in the same method. Most of those were relaxed by a learned potential and then loosely by DFT, which in a few left the potential's cell as it was.", "In our tests the cohesive energies of 22 transition metals missed by 0.4 eV per atom on average, and a compound carries its elements' errors in proportion.", "A label such as Ni1 counts that element's sites, in the structure's order.", "The formation energy is relative to ferromagnetic fcc Ni, bcc Nb and trigonal Se.", "Our list of phases has no other structure of this formula, so none was compared."], "caution": "Some of these results are doubtful; see the notes after them.", "values": {"formation_energy_eV_per_atom": -0.705, "energy_above_hull_meV_per_atom": 0, "cohesive_energy_eV_per_atom": 4.32, "band_gap_eV": 0.4, "gap_is_direct": false, "least_direct_gap_eV": 0.44, "density_g_per_cm3": 5.88, "volume_Å3_per_atom": 21.59, "magnetic_order": "none", "dimensions_of_bonding": 3, "is_polar": false, "nearest_neighbours_Å": {"Ni–Se": 2.32, "Nb–Se": 2.54}, "neighbours": {"Ni1": "4 Se (2 at 2.32 and 2 at 2.33 Å) [NiSe₄ square]", "Ni2": "5 Se (4 at 2.36 and 1 at 2.46 Å) and 2 Nb at 2.91 Å [NiSe₅ square pyramid]", "Nb": "6 Se at 2.54 to 2.61 Å and 2 Ni at 2.91 Å [NbSe₆ trigonal prism]", "Se1": "2 Ni at 2.33 and 2.46 Å and 2 Nb at 2.61 Å", "Se2": "1 Ni at 2.32 Å and 2 Nb at 2.59 Å", "Se3 and Se4": "2 Ni at 2.36 Å and 1 Nb at 2.54 to 2.56 Å"}, "shortest_distances_of_other_pairs_Å": {"Ni–Ni": 3.48, "Nb–Nb": 3.48}, "lowest_mixture_of_other_formulas": [{"formula": "Nb2NiSe5", "space_group": "Cmcm", "share_of_atoms": 0.41, "formation_energy_eV_per_atom": -0.856, "structure_is_by_analogy": true}, {"formula": "Ni3Se4", "space_group": "Fd-3m", "share_of_atoms": 0.359, "formation_energy_eV_per_atom": -0.368, "structure_is_from": "the Materials Project"}, {"formula": "Nb2NiSe6", "space_group": "C2/m", "share_of_atoms": 0.231, "formation_energy_eV_per_atom": -0.786, "structure_is_from": "OQMD"}], "energy_above_that_mixture_meV_per_atom": -41}, "structure": {"cell": {"a": 10.81, "b": 14.938, "c": 3.476}, "sites": [["Ni", "2a", 0, 0, 0], ["Ni", "4g", 0.1498, 0.2706, 0], ["Nb", "4h", 0.1888, 0.8746, 0.5], ["Se", "4g", 0.0133, 0.8441, 0], ["Se", "4g", 0.2145, 1.002, 0], ["Se", "4h", 0.0753, 0.3628, 0.5], ["Se", "4h", 0.2309, 0.7076, 0.5]], "relaxed_in": "r²SCAN", "before_relaxation": {"source": "a guess, made by putting other elements into another crystal's structure, and relaxing or resizing it with learned potentials", "space_group": "Pbam", "cell": {"a": 10.874, "b": 15.089, "c": 3.479}, "sites": [["Ni", "2a", 0, 0, 0], ["Ni", "4g", 0.1603, 0.2685, 0], ["Nb", "4h", 0.1809, 0.8734, 0.5], ["Se", "4g", 0.0058, 0.8463, 0], ["Se", "4g", 0.213, 0.9993, 0], ["Se", "4h", 0.0848, 0.3592, 0.5], ["Se", "4h", 0.221, 0.7072, 0.5]]}}, "notes_on_the_results": {"notes": ["With a gap as narrow as this crystal's, r²SCAN can put the wrong valley lowest, as it does in Ge.", "Through its 4 Se, Ni1 shares edges with 4 Nb, and corners with 2 Ni (Ni–Se–Ni 131°). Through its 5 Se, Ni2 shares edges with 2 Ni and 2 Nb, and corners with 1 Ni (Ni–Se–Ni 131°) and 2 Nb. Through its 6 Se, Nb shares edges with 4 Ni and 2 Nb, and corners with 2 Ni.", "No lower state came from starting with parallel spins.", "The band gap is indirect, from a point near k = (0.37, 0.03, 0.09) to Γ. At their nearest, the two edges' k-points lie 0.27 Å⁻¹ apart. The least direct gap lies at Γ. Here k is in the reciprocal axes of the conventional cell.", "In r²SCAN, a gap as narrow as this crystal's is often half the real one, or less."]}, "run_times": {"relaxation_and_ground_state": ["The learned potential PET-OMat, first guess at the structure, which DFT may not use (26 atoms): 13 s on 4 vCPUs (AMD EPYC).", "r²SCAN single point, 3 runs (26 atoms): from 38 s (24 k-points, light settings) to 79 s (24 k-points, spin-polarised, light settings) on 4 vCPUs (Intel Xeon), summing to 3.2 min.", "r²SCAN single point, 2 runs (26 atoms): 14 s (72 k-points) and 23 s (80 k-points) on 16 vCPUs (Intel Xeon).", "r²SCAN relaxation (26 atoms, 42 k-points, 5 steps): 29 s on 16 vCPUs (Intel Xeon).", "r²SCAN single point with band energies, 3 runs (26 atoms, 60 k-points): from 20 s (bands at 15 k-points) to 62 s (bands at 77 k-points) on 16 vCPUs (Intel Xeon), summing to 1.8 min.", "Together these used 59 vCPU-minutes."]}}